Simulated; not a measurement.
{"formula": "Y5ZnIn4", "space_group": "P4/mmm", "property": "magnetic moments under pressure", "method": {"name": "r²SCAN, from cells of slightly less and more volume with the shape and atoms relaxed, at 0 K", "program": "dft", "known_error": "In our tests of r²SCAN on three strongly magnetic metals, the net moment's fall with pressure was within 12% of the measured one in two of them, but three times too small in YFe₂, and in 29 crystals whose d ln m/d ln V was 1 or more, another meta-GGA found no magnetic order in half, and typically differed by a factor of two in the rest."}, "caution": "The crystal's structure or ground state is in some doubt; see the notes after the results.", "structure": {"cell": {"a": 3.595, "c": 19.86}, "sites": [["Y", "1a", 0, 0, 0], ["Y", "2g", 0, 0, 0.208], ["Y", "2g", 0, 0, 0.413], ["Zn", "1d", 0.5, 0.5, 0.5], ["In", "2h", 0.5, 0.5, 0.1044], ["In", "2h", 0.5, 0.5, 0.3121]], "relaxed_in": "r²SCAN", "starting_structure": "a calculated one from the Alexandria database"}, "values": {"log_moment_slope_with_log_volume": -0.08, "hydrostatic_bulk_modulus_GPa": 62.4}, "ground_state": {"method": "r²SCAN", "program": "dft", "energy_above_hull_meV_per_atom": 24, "magnetic_order": "antiferromagnetic", "kind_of_order_is_decided_in_this_method": false}, "notes_on_the_results": {"notes": ["With 2% less and more volume (steps of 0.02 in ln V), and the shape and atoms relaxed, in the same magnetic order, the pressure changes by +1.30 and −1.20 GPa, which is a bulk modulus of 62.4 GPa. Each 1% of volume changes a by 0.35% and c by 0.30%.", "The integral of the spin density's size, which is 0.13 μB per atom, changes by +0.33% when squeezed and by +0.01% when stretched, so d ln m/d ln V is −0.08.", "The remaining notes are on the crystal's structure and ground state.", "The magnetic order is undecided, since the lowest states are too close to rank with confidence. DFT often gives a metal weak moments that the real one lacks, so this one's may not be real."]}, "run_times": {"this_property": ["r²SCAN relaxation in a fixed cell, 5 runs (20 atoms, 196 k-points, spin-polarised): from 25 s (1 step) to 2.2 min (2 steps) on 16 vCPUs, summing to 5.0 min."]}}